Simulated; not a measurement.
{"formula": "Sr2CaAl2P4", "space_group": "C2/m", "property": "effective masses", "method": {"name": "r²SCAN without spin–orbit coupling or phonons, as the bare bands' conductivity masses, averaged over each edge's carriers at 300 K", "program": "The DFT code and BoltzTraP2 26.3.1", "known_error": "In our tests against HSE06 with spin–orbit coupling, r²SCAN's mean masses were 8% off for the electrons of 12 semiconductors and 13% off for the holes of nine, which were mostly too light."}, "notes": ["A carrier's mass is the harmonic mean over directions.", "The distance to the next band is the least at one k-point, among the states within 0.1 eV of the edge.", "Coordinates of k are in the reciprocal axes of the conventional cell."], "structure": {"cell": {"a": 15.344, "b": 3.957, "c": 7.379, "beta": 110.17}, "sites": [["Sr", "4i", 0.1214, 0, 0.5407], ["Ca", "2a", 0, 0, 0], ["Al", "4i", 0.3286, 0, 0.0207], ["P", "4i", 0.2135, 0, 0.1871], ["P", "4i", 0.4729, 0, 0.2561]], "relaxed_in": "r²SCAN", "starting_structure": "a calculated one from the Alexandria database"}, "values": {"electron_mass_mₑ": 0.33, "electron_masses_by_direction_mₑ": {"along b": 0.15, "at 8° from the normal to the ab plane": 0.7, "at 8° from a": 1.3}, "electron_density_of_states_mass_mₑ": 0.49, "effective_density_of_conduction_states_at_300_K_per_cm3": 8.6e+18, "conduction_bottom_at": "zone-boundary point k = (1, 0, 0)", "distance_to_the_next_conduction_band_eV": 1.24, "hole_mass_mₑ": 0.65, "hole_masses_by_direction_mₑ": {"at 9° from the normal to the ab plane": 0.37, "along b": 0.96, "at 9° from a": 1.1}, "hole_density_of_states_mass_mₑ": 1.2, "effective_density_of_valence_states_at_300_K_per_cm3": 3.1e+19, "valence_top_at": "near k = (1, 0.13, 0)", "distance_to_the_next_valence_band_eV": 0.39}, "ground_state": {"method": "r²SCAN", "program": "dft", "energy_above_hull_meV_per_atom": 49, "magnetic_order": "none"}, "notes_on_the_results": {"notes": ["The remaining notes are on the crystal's structure and ground state.", "At its size, the gap in r²SCAN is typically 20 to 40% too narrow, by our tests, and can be under half the real one."]}, "run_times": {"this_property": ["r²SCAN single point with band energies, 5 runs (9 atoms, 135 k-points): from 6 s (bands at 86 k-points) to 13 s (bands at 320 k-points) on 16 vCPUs (AMD EPYC), summing to 47 s.", "r²SCAN single point with band energies (9 atoms, 135 k-points, bands at 1 k-point): 13 s on 4 vCPUs (AMD EPYC).", "BoltzTraP2, band interpolation and Boltzmann transport (9 atoms, 3 bands, 586 irreducible k-points): 5 s on 4 vCPUs (AMD EPYC).", "Together these used 14 vCPU-minutes."]}}